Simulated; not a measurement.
{"formula": "MgPd2Au8", "space_group": "Immm", "property": "plasma frequency and Fermi velocity", "method": {"name": "r²SCAN", "program": "The DFT code and BoltzTraP2 26.3.1", "known_error": "In our tests on 28 metals, its plasma frequencies missed the measured ones by 13% in the median and were mostly too high, most of all in the magnets Fe and FeSn, at 1.7 and 2.6 times the measured."}, "notes": ["BoltzTraP2 interpolated the bands from 3449 irreducible k-points. The sums over the Fermi surface are at 300 K, without spin–orbit coupling. The plasma frequency is Drude's, unscreened. All electrons are taken to have one mean free path λ, which isn't calculated. Correlations that make electrons heavier are left out."], "values": {"plasma_frequency_eV": 5.98, "rms_fermi_velocity_1e5_m_per_s": 8.64, "resistivity_times_mean_free_path_1e-16_ohm_m2": 12.5, "lowest_plasma_frequency_eV": 5.78, "highest_plasma_frequency_eV": 6.08, "resistivity_times_mean_free_path_along_best_axis_1e-16_ohm_m2": 11.8, "resistivity_times_mean_free_path_along_worst_axis_1e-16_ohm_m2": 13.0}, "structure": {"cell": {"a": 4.193, "b": 7.371, "c": 12.539}, "sites": [["Mg", "2a", 0, 0, 0], ["Pd", "4i", 0, 0, 0.3188], ["Au", "4h", 0, 0.21, 0.5], ["Au", "4j", 0.5, 0, 0.1553], ["Au", "8l", 0, 0.264, 0.1576]], "relaxed_in": "r²SCAN", "starting_structure": "a calculated one from the Alexandria database"}, "ground_state": {"method": "r²SCAN", "program": "dft", "energy_above_hull_meV_per_atom": 74, "magnetic_order": "none"}, "notes_on_the_results": {"notes": ["The plasma frequency is 6.08 eV along b, 6.07 along a and 5.78 along c, with a root mean square of 5.98. On their own k-mesh, these sums have 0.32 states per eV and atom at the Fermi level.", "The resistivity times λ is 11.8 × 10⁻¹⁶ Ω m² along b, 12.8 along c and 13.0 along a, with a harmonic mean of 12.5."]}, "run_times": {"this_property": ["r²SCAN single point with band energies, 13 runs (11 atoms, 240 k-points): from 7 s (bands at 77 k-points) to 50 s (bands at 862 k-points) on 16 vCPUs, summing to 6.0 min.", "BoltzTraP2, band interpolation and Boltzmann transport, 4 runs (11 atoms, 5 bands): from 8 s (77 irreducible k-points) to 18 s (1,272 irreducible k-points) on 4 vCPUs (AMD EPYC), summing to 49 s.", "BoltzTraP2, band interpolation and Boltzmann transport (11 atoms, 5 bands, 3,449 irreducible k-points): 53 s on 32 vCPUs (AMD EPYC).", "Together these used 2.1 vCPU-hours."]}}